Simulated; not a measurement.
{"formula": "Y5NbN6", "space_group": "C2/m", "property": "optical response and colour of a metal", "method": {"name": "r²SCAN", "program": "dft", "known_error": "In our tests on 21 metals, its reflectance near 633 nm missed the measured one by 4 percentage points in the median, but by 19 to 28 in copper, TiN and AuAl₂, and in an earlier test by 38 in VN."}, "notes": ["The spectrum is that of independent particles, without local fields or spin–orbit coupling. The free electrons' damping isn't calculated, but taken as 0.1 eV. The transitions between bands are smeared by 0.1 eV, and their lifetimes, which would smooth peaks and dips, are left out.", "A reflectance is a flat surface's at normal incidence, and the colour is that of its mirror reflection in daylight. They and ε are means over polarisations. The film is free-standing and has that mean ε, and the sunlight is AM1.5G. The sphere is far smaller than the wavelength, and a value for a range is a mean over photon energy. The dip is the lowest clear local minimum from 390 to 750 nm, and its place is only rough.", "The lowest plasmon is taken as the first energy at which ε₁ rises through zero with an ε₂ under 2, or under 5 if that zero is sharp. The strongest peak of energy loss can lie far higher. Over 8 eV ε₁ often grazes zero, so the plasmon can be many eV wide, and another zero could have counted. Its energy hasn't been tested against measurement."], "values": {"unscreened_plasma_energy_of_free_electrons_eV": 4.36, "least_unscreened_plasma_energy_over_polarisations_eV": 4.26, "polarisation_of_plasmon_and_onset": "none, as they are those of the mean ε", "lowest_plasmon_eV": 13.51, "interband_onset_eV": null, "reflectance_percent": {"450 nm": 23, "550 nm": 11, "633 nm": 15, "650 nm": 16}, "permittivity_at_633_nm": {"ε1": 1.3, "ε2": 2.7}, "dip_in_reflectance": {"wavelength_nm": 570, "reflectance_percent": 10}, "interband_ε2": {"0.5 eV": 21, "0.75 eV": 6.0, "1 eV": 3.6, "1.25 eV": 2.5, "1.5 eV": 2.2, "2 eV": 2.3, "3 eV": 4.3, "5 eV": 4.2}, "colour_CIELAB": {"L*": 43, "a*": 7, "b*": -19, "C*": 20}, "sunlight_absorbed_by_an_opaque_piece_percent": 56, "daylight_through_a_10_nm_film_percent": 80, "width_of_hyperbolic_range_eV": 0.0, "absorption_of_a_small_sphere_in_water_um2_per_um3": {"400 to 700 nm": 12, "700 to 1350 nm": 25}, "mean_interband_ε2_from_800_to_2500_nm": 5.4}, "structure": {"cell": {"a": 5.866, "b": 10.145, "c": 5.861, "beta": 109.49}, "sites": [["Y", "2a", 0, 0, 0], ["Y", "4g", 0, 0.3342, 0], ["Y", "4h", 0, 0.1666, 0.5], ["Nb", "2d", 0, 0.5, 0.5], ["N", "4i", 0.2655, 0, 0.7397], ["N", "8j", 0.2357, 0.3434, 0.7366]], "relaxed_in": "r²SCAN", "starting_structure": "a calculated one from the Alexandria database"}, "ground_state": {"method": "r²SCAN", "program": "dft", "energy_above_hull_meV_per_atom": 45, "magnetic_order": "none"}, "notes_on_the_results": {"notes": ["The free electrons' plasma energy is 4.36 eV (4.5 at 49° from c, 4.3 at 30° from a and 4.3 along b). The mean ε₁ first rises through zero at 1.72 eV, but with an ε₂ of 2.7 that is too damped to count as a plasmon. With such a loss a zero counts only if its width is under a fifth of its energy, and this one's width is 0.58 eV. The lowest zero that is sharp, or has little loss, is the plasmon at 13.51 eV.", "Up to 8 eV, the mean ε₂ of the transitions between bands has local peaks of 5.1 at 3.7 eV and 7.5 at 6.2 eV. It is already over 1 at 0.3 eV, the lowest energy that is looked at, so no onset is given. A clear window, in which it stays under 1 just above the plasmon, is looked for only where the plasmon lies under 5 eV.", "At 633 nm, depending on the polarisation, the reflectance runs from 13 to 17%, a contrast of 5 points by the unrounded values.", "Between 0.5 and 5 eV, a small sphere of it in water absorbs with its most prominent peak at 1.48 eV, where its cross-section for each volume is 61 μm² per μm³ and ε is −3.5 + 1.8i for the polarisation that absorbs most. The sphere's plasmon needs ε₁ near −3.5 and a small ε₂.", "From 1.66 eV to 1.76 eV, ε₁ is negative for one polarisation and positive for another. But to count as hyperbolic it has to be larger in size than ε₂ in both, and no such range is 0.05 eV wide. Within that stretch it comes nearest at 1.72 eV, where ε is −0.41 + 2.2i at 32° from a and 0.60 + 3.1i at 12° from c."]}, "run_times": {"this_property": ["r²SCAN single point with independent-particle optics (12 atoms, 448 k-points, 133 bands, k·p interpolation between the k-points): 89 s on 16 vCPUs (Intel Xeon)."]}}